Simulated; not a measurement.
{"formula": "Li4TlSbO6", "space_group": "C2", "property": "Bader charges", "method": {"name": "r²SCAN, with Bader's analysis of the density", "program": "our DFT code", "known_error": "In our tests on over 100 crystals, our DFT code's and VASP's mean charges of an element differed by 0.01 e in the median, and by about 0.3 e at most, in perchlorates, where our DFT code's match a calculation with all the electrons."}, "notes": ["A Bader charge is not an oxidation state: in a salt it's usually smaller, and in an alloy it also counts how the atoms share the space.", "Our own script averages the atoms' charges, and gives any maximum of the density on a bond between two like atoms of a non-metal or metalloid to those atoms.", "The values leave out spin–orbit coupling.", "The remaining notes are on the crystal's structure and ground state.", "The gap in r²SCAN is typically 20 to 30% too narrow, by our tests."], "values": {"mean_charges_e": {"Li": 0.91, "Tl": 1.56, "Sb": 2.97, "O": -1.36}, "mean_basin_volumes_Å3": {"Li": 3.2, "Tl": 15.0, "Sb": 8.8, "O": 14.8}}, "structure": {"cell": {"a": 5.392, "b": 9.462, "c": 5.231, "beta": 109.32}, "sites": [["Li", "2a", 0, 0, 0], ["Li", "2a", 0, 0.3053, 0], ["Li", "2a", 0, 0.6738, 0], ["Li", "2b", 0, 0.8246, 0.5], ["Tl", "2b", 0, 0.4899, 0.5], ["Sb", "2b", 0, 0.158, 0.5], ["O", "4c", 0.2216, 0.0088, 0.7394], ["O", "4c", 0.2275, 0.1615, 0.2671], ["O", "4c", 0.2284, 0.3066, 0.7398]], "relaxed_in": "r²SCAN", "starting_structure": "a calculated one from the Open Quantum Materials Database"}, "ground_state": {"method": "r²SCAN", "program": "our DFT code", "energy_above_hull_meV_per_atom": 22, "magnetic_order": "none"}, "run_times": {"this_property": ["Our DFT code, r²SCAN single point with Bader charges (12 atoms, 288 k-points): 33 s on 4 vCPUs (Intel Xeon)."]}}